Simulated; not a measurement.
{"formula": "Ba3ZnSb2O9", "space_group": "P-3m1", "property": "refractive index and optical absorption", "method": {"name": "r²SCAN by independent particles, moved to HSE06's gap, without excitons, local fields, phonons or spin–orbit coupling", "program": "dft", "known_error": "In our tests on 54 crystals with direct gaps over 1.2 eV, it missed the refractive index measured below the gap by 3% on average, while Abbe numbers were about a quarter too high, and absorption near the edge was often only half the measured."}, "notes": ["If p, d or f levels of Sb form a band edge, spin–orbit coupling mixes them, which can brighten a weak or forbidden transition, though not one that parity forbids, and can shrink the spread between polarisations.", "The onsets share the error of HSE06's gap. In our tests on 31 oxides and halides of Zn, Cd, Ga, In, Ge, Sn or Sb, HSE06's gap was nearly always narrower than the measured one, by 0.55 eV on average.", "The remaining notes are on the crystal's structure and ground state.", "The gap of an oxide of Zn, Cd, In or tetravalent Sn in r²SCAN is often half the real one."], "caution": "Some of these results are doubtful; see the notes after them.", "structure": {"cell": {"a": 5.778, "c": 7.109}, "sites": [["Ba", "1a", 0, 0, 0], ["Ba", "2d", "1/3", "2/3", 0.3443], ["Zn", "1b", 0, 0, 0.5], ["Sb", "2d", "1/3", "2/3", 0.828], ["O", "3e", 0.5, 0, 0], ["O", "6i", 0.1707, 0.8293, 0.6772]], "relaxed_in": "r²SCAN", "starting_structure": "a calculated one from the Open Quantum Materials Database"}, "values": {"refractive_index_at_long_wavelengths": 2.05, "electronic_permittivity": 4.2, "refractive_index_at_589_nm": 2.16, "refractive_index_at_589_nm_by_polarisation": {"across c": 2.16, "along c": 2.17}, "birefringence_at_long_wavelengths": 0.022, "birefringence_at_589_nm": 0.013, "abbe_number": null, "onset_of_direct_absorption_at_1_per_μm_eV": 2.28, "onset_above_band_gap_eV": 0.34, "onset_of_direct_absorption_at_10_per_μm_eV": 4.96, "direct_absorption_at_589_nm_per_μm": 0.66, "efficiency_of_an_ideal_solar_cell_0.5_μm_thick_by_direct_absorption_percent": 15.5}, "ground_state": {"method": "r²SCAN", "program": "dft", "energy_above_hull_meV_per_atom": 0, "magnetic_order": "none"}, "notes_on_the_results": {"notes": ["Every transition is moved up by 0.92 eV, which makes the least direct gap 2.04 eV, as in HSE06. The band gap in HSE06 is 1.93 eV, and without phonons nothing is absorbed between the two.", "The transition across r²SCAN's least direct gap, at Γ, is weak: its Kane energy 2|p|²/m is 0.72 eV, as a mean over polarisations (1.1 across c and 0.00 along c). That is summed over the 2 transitions within about 0.03 eV of the lowest. The first transition at that point whose mean Kane energy is 1 eV or more lies 0.39 eV higher.", "Some polarisation reaches 1 per μm at 2.11 eV, and at 2.43 eV all of them do, a spread of 0.32 eV. By axis, it is first reached at 2.11 eV across c and 2.43 eV along c.", "Light of 589 nm lies above the direct gap, so the index there is the real part of a complex one, which we haven't tested and which can change fast with the wavelength. The mean index rises by 0.0682 from 656 to 486 nm, for an Abbe number of 17.0, which doesn't count, since the crystal absorbs at or near those wavelengths.", "Sunlight (AM1.5G) offers 16.2 mA/cm² above the band gap of 1.93 eV, of which a film 500 nm thick on a mirror, with no reflection at its front, absorbs 10.4 by direct transitions. With only the radiative loss of a perfect absorber with that gap, a film's efficiency would be 15.5%."]}, "run_times": {"this_property": ["HSE06 single point with band energies (15 atoms, 100 k-points, bands at 3 k-points): 36 s on 16 vCPUs (AMD EPYC).", "r²SCAN single point with independent-particle optics (15 atoms, 144 k-points, 123 bands, k·p interpolation between the k-points): 39 s on 4 vCPUs (AMD EPYC).", "r²SCAN single point with independent-particle optics (15 atoms, 144 k-points, 1 k-point for the optics, 35 empty bands): 16 s on 4 vCPUs (AMD EPYC).", "Together these used 13 vCPU-minutes."]}}